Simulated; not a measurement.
{"formula": "Ta5V", "space_group": "Cmcm", "property": "plasma frequency and Fermi velocity", "method": {"name": "r²SCAN", "program": "The DFT code and BoltzTraP2 26.3.1", "known_error": "In our tests on 28 metals, its plasma frequencies missed the measured ones by 13% in the median and were mostly too high, most of all in the magnets Fe and FeSn, at 1.7 and 2.6 times the measured."}, "notes": ["BoltzTraP2 interpolated the bands from 455 irreducible k-points. The sums over the Fermi surface are at 300 K, without spin–orbit coupling. The plasma frequency is Drude's, unscreened. All electrons are taken to have one mean free path λ, which isn't calculated. Correlations that make electrons heavier are left out."], "caution": "The crystal's structure or ground state is in some doubt; see the notes after the results.", "structure": {"cell": {"a": 5.454, "b": 9.025, "c": 8.601}, "sites": [["Ta", "4a", 0, 0, 0], ["Ta", "8f", 0, 0.3348, 0.0623], ["Ta", "8g", 0.2423, 0.5913, 0.25], ["V", "4c", 0, 0.8358, 0.25]], "relaxed_in": "r²SCAN", "starting_structure": "a calculated one from the Open Quantum Materials Database"}, "values": {"plasma_frequency_eV": 2.78, "rms_fermi_velocity_1e5_m_per_s": 3.3, "resistivity_times_mean_free_path_1e-16_ohm_m2": 22.9, "lowest_plasma_frequency_eV": 1.91, "highest_plasma_frequency_eV": 3.27, "resistivity_times_mean_free_path_along_best_axis_1e-16_ohm_m2": 17.4, "resistivity_times_mean_free_path_along_worst_axis_1e-16_ohm_m2": 42.2}, "ground_state": {"method": "r²SCAN", "program": "dft", "energy_above_hull_meV_per_atom": 77, "magnetic_order": "none"}, "notes_on_the_results": {"notes": ["The plasma frequency is 3.27 eV along a, 2.97 along b and 1.91 along c, with a root mean square of 2.78. On their own k-mesh, these sums have 0.48 states per eV and atom at the Fermi level.", "The resistivity times λ is 17.4 × 10⁻¹⁶ Ω m² along a, 20.1 along b and 42.2 along c, with a harmonic mean of 22.9.", "The remaining notes are on the crystal's structure and ground state.", "Another structure of this formula, one from Alexandria in space group Cmmm, lies 20 meV per atom below the crystal."]}, "run_times": {"this_property": ["r²SCAN single point with band energies, 5 runs (12 atoms, 240 k-points): from 9 s (bands at 78 k-points) to 43 s (bands at 455 k-points) on 16 vCPUs (Intel Xeon), summing to 2.1 min.", "BoltzTraP2, band interpolation and Boltzmann transport, 3 runs (12 atoms, 10 bands): from 7 s (78 irreducible k-points) to 10 s (455 irreducible k-points) on 4 vCPUs (AMD EPYC), summing to 25 s.", "Together these used 36 vCPU-minutes."]}}